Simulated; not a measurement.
{"property": "capture of carriers at a defect's level", "host": "wurtzite AlN", "formula": "AlN", "space_group": "P6_3mc", "defect": "an interstitial H next to an interstitial H", "symbol": "H_i–H_i", "level": "(+2/+1)", "series": ["Capture at the levels of H_i–H_i in wurtzite AlN", "Capture at the (+2/+1) level of H_i in wurtzite AlN, alone and with a neighbouring defect"], "method": "Every value is calculated by DFT, and not measured, in our plane-wave PAW DFT code. Each is under its method's name: the screened hybrid HSE06; DD-r²SCAN, which is r²SCAN with a share of 1/ε∞ = 0.236 of unscreened exact exchange; the middle-range hybrid HISS; or plain r²SCAN, whose gap is too narrow. The cell has 160 sites, on r²SCAN's lattice, with one mean-value k-point and smooth cutoffs centred on 480 eV (HSE06 and HISS) and 510 eV (DD-r²SCAN and r²SCAN). Each charge's start came from a search of many sites, shapes and spins in r²SCAN and HSE06, on an earlier build. HSE06 relaxed those starts. To find two states that a downhill path joins, one charge's structure is then given the other charge and relaxed. Each method relaxed both states at those spins, and followed each along the line through the minima, with closed shells kept unpolarised. Lower electronic states were searched for at both minima's structures, and not at the other points. The points take a looser SCF tolerance than the default, which moved a test's energy by under 0.2 meV. Where the carrier leaves its orbital on the defect, the difference of the two curves is extended as a straight line. Levels have Kumagai and Oba's correction (Phys. Rev. B 89, 195205), and count from that method's own band edges. The ions beyond the cell are added, as a second vibration that a point charge displaces, to the relaxation energies, Huang–Rhys factors, light, barriers and cross-sections. Cross-sections follow Alkauskas, Yan and Van de Walle (Phys. Rev. B 90, 075202), on each method's anharmonic curves. All take HSE06's electron–phonon coupling with the bands within 26 meV of the edge, uncorrected for the cell's charge, and a point charge's Sommerfeld factor at HSE06's harmonic mean mass. That analysis is by our own code. There is no spin–orbit coupling, dispersion term, vibrational entropy or narrowing of the gap by vibrations.", "lab_check": {"result": "This kind missed most of the marks that were set before it was compared with measurements. Only its levels passed. The figures are HSE06's, mostly for Si, Ge and GaN, and no gate oxide or silicon nitride was checked.", "levels": "Passed in HSE06 and DD-r²SCAN, and missed in the other two. 55 of 57 were found, and missed by 0.13 eV on average (10% of the gap), and by up to 0.67. DD-r²SCAN's missed by 0.13, HISS's by 0.18 and r²SCAN's by 0.28. Differences within a host missed by 0.14 eV, which is 90% of their mean size, though those over 0.2 eV had the right sign in 93% of pairs. The only three in oxides (Ga₂O₃ and ZnO) were all about 0.4 eV too shallow (34 to 71% of their depth). HSE06's gaps of GaN and AlN are 8% too narrow, and the other hybrids' 5 to 16% too wide. Oxides' gaps may be further off.", "relaxation_energies": "Missed. 20 were too large by 0.17 eV on average (53% of the measured mean), as an offset and not a factor, and the other hybrids' were larger still. In GaN about 0.07 eV of that comes from how the measured ones are defined. Changes within a host were good to 28%, and those over 0.1 eV had the right sign in 96% of pairs. Ten phonon energies were 37% too low, largely as they leave out the ions beyond the cell.", "light": "Missed. All 16 energies were too low, by 0.45 eV on average (17%; DD-r²SCAN's missed by 12% and HISS's by 11%) and by up to 1.3 in ZnO, though changes over 0.2 eV within a host all had the right sign. Ten widths in GaN were within 11% on average, but their order was unreliable.", "cross_sections": "Missed badly. 30 of 44 got a value. The 16 that release under three times their relaxation energy were off by a median factor of 10, and by up to 10⁵. The other 14 were off by a median factor of about 6,000, and by up to 10¹⁰ or more, nearly all too low, as were all 7 at attractive centres.", "barriers": "Missed. The cross-sections' own had a value for only 11, which missed by 0.02 eV on average, or as much as their size. Of the 16 classical barriers on the curves, 8 were under 0.1 eV, and the rest were 0.12 to 2.3 eV. So a high barrier or a small cross-section here doesn't show that the real capture is slow."}, "known_error": "A random sample, of 69 levels of 25 defects, was repeated in HSE06 in a cell about twice as large, at one k-point. In gaps over 2 eV the levels moved by 0.3% of the gap on average, the relaxation energies by 1.5% of their mean and the barriers by 5% of theirs. In narrower gaps those were 1.3%, 7% and 27%, the last mostly in a few cases. Cross-sections typically moved under twofold, but at worst by over 10⁵ (in Ge). By the later, fuller set of those repeats, about one in nine distances between the minima, and one in seven Huang–Rhys factors, moved by 10% or more. Searching 26 crossings in all coordinates changed their barriers by about 20% of their mean, and lowered 5 by over 0.1 eV. In a small cell, VASP's HSE06 repeated 172 sums of the two relaxation energies to 0.3% of their mean in the wider gaps, and to 0.5% in the narrower. In one more it ended in another electronic state, and was 55% higher. A barrier that rests on an extended curve is rough. Searching 61 defects again, with three times the random moves, found a lower state at 7 of their 183 stable charges (4%).", "definitions": "Q is the mass-weighted distance along the straight line from the higher charge's minimum (x = 0) to the lower's (x = 1). A charge's relaxation energy is its energy at the other's structure above its own minimum. Its phonon energy is from the cell's curvature along Q about that minimum, and its Huang–Rhys factor counts the phonons in its relaxation. A barrier on the curves is the least classical energy at which the two states meet, with the carrier at its band's edge. Tunnelling or a crossing off the line can make a real activation energy far lower, and a repulsive centre's field adds to it. Marcus's is (released − λ)²/4λ, for the mean relaxation energy λ, where the two are within twofold. A capture is inverted if it releases more than the final charge's relaxation energy. Light's energies are vertical ones, between the level and that band's edge. They're given where they lie in the gap and both charges keep the carrier on the defect, and don't show that it glows. A width is at half height, for a Gaussian. It takes one vibration along the line for all those in the cell, and so is narrower than they would give wherever soft and stiff ones both take part. A cross-section is for direct capture by many phonons alone, into one final structure, and is the coefficient over √(3kT/m), with the density-of-states mass. It leaves out capture through excited or hydrogen-like states, other vibrations, Auger capture and light, so a real one can be far larger. The carrier is taken to be in its band, though many oxides trap holes by themselves. A host's atom between the sites, with an empty site beside it, has sometimes just swung aside by about 1 Å, with its bonds whole. A small v is a vacancy.", "notes_with_values_in_HSE06_unless_they_name_another_method": ["Some of these results are doubtful; see the notes after them."], "band_gap_eV": {"HSE06": 5.59, "DD-r²SCAN": 6.65, "HISS": 6.62, "r²SCAN": 4.91}, "level_above_valence_band_eV": {"HSE06": 3.76, "DD-r²SCAN": 4.24, "HISS": 4.38, "r²SCAN": 3.05}, "distance_between_the_minima_u½Å": {"HSE06": 4.47, "DD-r²SCAN": 4.47, "HISS": 4.47, "r²SCAN": 4.48}, "longest_move_of_an_atom_Å": {"HSE06": 1.18, "DD-r²SCAN": 1.2, "HISS": 1.2, "r²SCAN": 1.21}, "part_of_each_relaxation_energy_from_ions_beyond_the_cell_eV": 0.2, "states": [{"charge": 2, "net_spin_μB": 0, "structure_in_HSE06": "One H lies between the sites, with 1 N at 1.01 Å. One H lies between the sites, with 1 N at 1.02 Å. Those two atoms are 3.58 Å apart. Of the host's other atoms, these have drawn together: Al–Al from 3.07 to 2.57 Å, Al–Al from 3.07 to 2.58 Å, N–Al from 3.08 to 2.05 Å and Al–N from 3.08 to 2.08 Å. Of the host's other atoms, these have drawn apart: Al–N from 1.90 to 3.04 Å and Al–N from 1.90 to 2.77 Å.", "relaxation_energy_eV": {"HSE06": 3.79, "DD-r²SCAN": 4.0, "HISS": 4.3, "r²SCAN": 3.46}, "phonon_energy_meV": {"HSE06": 86, "DD-r²SCAN": 87, "HISS": 87, "r²SCAN": 88}, "Huang_Rhys_factor": {"HSE06": 44.0, "DD-r²SCAN": 45.0, "HISS": 49.0, "r²SCAN": 39.0}}, {"charge": 1, "net_spin_μB": 1, "structure_in_HSE06": "One H lies between the sites, with 1 N at 1.01 Å. One H lies between the sites, with 3 Al at 1.93 to 1.97 Å and 4 N at 2.08 to 2.31 Å. Those two atoms are 4.48 Å apart. Of the host's other atoms, these have drawn together: N–Al from 3.08 to 2.08 Å. Of the host's other atoms, these have drawn apart: Al–N from 1.90 to 2.98 Å.", "relaxation_is_a_rough_one_from_an_extended_curve_in": "HSE06, DD-r²SCAN, HISS and r²SCAN", "relaxation_energy_eV": {"HSE06": 2.28, "DD-r²SCAN": 2.24, "HISS": 2.22, "r²SCAN": 2.32}, "phonon_energy_meV": {"HSE06": 49, "DD-r²SCAN": 49, "HISS": 50, "r²SCAN": 49}, "Huang_Rhys_factor": {"HSE06": 45.0, "DD-r²SCAN": 43.0, "HISS": 42.0, "r²SCAN": 45.0}}], "electron_capture": {"reaction": "H_i–H_i(+2) + e⁻ → H_i–H_i(+1)", "centre": "attractive", "energy_released_eV": {"HSE06": 1.84, "DD-r²SCAN": 2.41, "HISS": 2.24, "r²SCAN": 1.86}, "barrier_rests_on_an_extended_curve_in": "HSE06, DD-r²SCAN, HISS and r²SCAN", "barrier_on_the_curves_eV": {"HSE06": 0.06, "DD-r²SCAN": 0.01, "HISS": 0.0, "r²SCAN": 0.07}, "Marcus's_barrier_eV": {"HSE06": 0.12, "DD-r²SCAN": 0.04, "HISS": 0.08, "r²SCAN": 0.09}, "absorbed_light_that_frees_the_carrier_eV": {"DD-r²SCAN": 6.41, "HISS": 6.53}, "doubts_on_the_cross_section": "A value over 1.4e-13 cm² passes what s-wave scattering allows at 300 K, so it only shows that the capture is very fast.", "direct_multiphonon_cross_section_at_300_K_cm²": {"HSE06": 2.5e-13, "DD-r²SCAN": 8.9e-13, "HISS": 1.2e-12, "r²SCAN": 2.2e-13}, "its_range_among_the_hybrids_in_decades": 0.7, "in_HSE06": {"coupling_eV_per_u½Å": 0.047, "coupling_taken_at": "H_i–H_i(+1)", "Sommerfeld_factor_at_300_K": 22.0, "coefficient_at_300_K_cm³_per_s": 5.4e-06, "cross_section_cm²": {"150 K": 4.7e-13, "450 K": 1.9e-13}, "its_activation_energy_near_300_K_eV": -0.02}}, "hole_capture": {"reaction": "H_i–H_i(+1) + h⁺ → H_i–H_i(+2)", "centre": "repulsive", "energy_released_eV": {"HSE06": 3.76, "DD-r²SCAN": 4.24, "HISS": 4.38, "r²SCAN": 3.05}, "barrier_on_the_curves_eV": {"HSE06": 0.0, "DD-r²SCAN": 0.06, "HISS": 0.01}, "Marcus's_barrier_eV": {"HSE06": 0.04, "DD-r²SCAN": 0.1, "HISS": 0.1, "r²SCAN": 0.0}, "emitted_light_eV": {"DD-r²SCAN": 0.24, "HISS": 0.08}, "no_cross_section": "No usable electron–phonon coupling was obtained."}, "agreement_between_methods": {"the_level_lies": {"in the gap's upper half": "HSE06, DD-r²SCAN, HISS and r²SCAN"}, "the_lower_barrier_on_the_curves_is": {"the hole's": "HSE06", "neither, within 0.05 eV or both too high": "DD-r²SCAN and HISS", "the electron's": "r²SCAN"}, "the_electron's_capture_is": {"not inverted": "HSE06 and r²SCAN", "inverted": "DD-r²SCAN and HISS"}, "the_hole's_capture_is": {"not inverted": "HSE06 and r²SCAN", "inverted": "DD-r²SCAN and HISS"}, "range_of_λ_among_the_hybrids_as_percent_of_its_mean": 7}, "atoms_in_HSE06": {"orbital_that_takes_the_carrier": "By Löwdin's projections at x = 0.5 and one k-point, which can make like atoms differ, it has 36% on H2 (mostly s) and 24% on N2 (mostly p), and 3% on the half of the atoms that is furthest from the defect.", "bonds_and_near_distances_that_change_most_Å_from_+2_to_+1": ["N2–H2 1.019 → 2.088", "Al1–N8 2.078 → 2.975", "Al1–N2 2.773 → 1.950", "Al10–Al1 2.611 → 3.068", "Al1–Al9 2.596 → 3.007", "Al8–Al1 2.597 → 3.008"], "columns": "atom | place at x = 0, in Å from the defect's middle | move to x = 1, in Å | moments at x = 0 and 1, in μB | Bader charges likewise", "nearest_atoms": ["H1 | 0.00 -1.30 1.23 | 0.00 0.23 0.02 | 0.00 0.00 | 0.27 0.25", "H2 | 0.00 1.30 -1.23 | 0.01 1.15 -0.28 | 0.00 0.31 | 0.29 -0.24", "N1 | 0.01 -1.17 2.23 | 0.00 0.01 0.02 | 0.00 0.00 | -1.98 -1.97", "N2 | 0.01 0.72 -0.40 | 0.00 -0.09 -0.10 | 0.00 0.07 | -2.01 -2.43", "Al1 | 0.01 0.65 -3.17 | 0.00 0.12 0.72 | 0.00 0.06 | 2.48 2.48", "Al2 | 0.01 -1.10 -0.81 | 0.00 -0.09 0.08 | 0.00 0.01 | 2.48 2.47", "Al3 | -1.62 1.55 0.20 | 0.06 -0.04 -0.07 | 0.00 0.01 | 2.49 2.48", "Al4 | 1.63 1.55 0.20 | -0.06 -0.04 -0.06 | 0.00 0.01 | 2.49 2.48", "Al5 | -1.59 -2.09 2.69 | 0.00 0.00 -0.01 | 0.00 0.00 | 2.49 2.49", "Al6 | 1.60 -2.09 2.68 | 0.00 -0.01 -0.01 | 0.00 0.00 | 2.49 2.49", "N3 | -1.58 1.53 -3.02 | -0.01 -0.01 0.01 | 0.00 0.05 | -2.47 -2.46", "N4 | 1.60 1.54 -3.02 | 0.01 -0.01 0.01 | 0.00 0.05 | -2.47 -2.46", "Al7 | 0.01 0.67 2.69 | 0.00 0.01 0.01 | 0.00 0.00 | 2.49 2.49", "N5 | -1.55 3.30 -0.46 | -0.01 0.01 0.01 | 0.00 0.07 | -2.48 -2.43", "N6 | 1.56 3.30 -0.46 | 0.01 0.01 0.01 | 0.00 0.07 | -2.48 -2.43", "N7 | 0.01 4.20 -2.95 | 0.00 0.04 -0.03 | 0.00 0.06 | -2.48 -2.45", "Al8 | -1.66 1.58 -4.93 | 0.09 -0.05 0.04 | 0.00 0.01 | 2.48 2.49", "Al9 | 1.67 1.58 -4.93 | -0.09 -0.05 0.04 | 0.00 0.01 | 2.48 2.49", "N8 | 0.01 0.60 -5.25 | 0.00 0.01 -0.17 | 0.00 0.00 | -2.52 -2.48", "Al10 | 0.01 -1.29 -4.92 | 0.00 0.12 0.10 | 0.00 0.00 | 2.48 2.48"]}, "curves_in_HSE06": {"columns": "x | Q in u½Å | the cell's energy in eV above its own minimum, of H_i–H_i(+2) | of H_i–H_i(+1). Brackets mark a point that the curve leaves out, as one charge's electrons are changing their state there or before it, and a dash one that wasn't obtained.", "points": ["-0.34 | -1.52 | 2.567 | (4.267)", "-0.25 | -1.13 | 1.400 | (3.109)", "-0.17 | -0.76 | 0.617 | (2.328)", "-0.10 | -0.43 | 0.188 | (1.889)", "0.00 | 0.00 | 0.000 | (1.632)", "0.10 | 0.45 | 0.160 | (1.507)", "0.20 | 0.89 | 0.555 | 1.365", "0.30 | 1.34 | 1.073 | 1.183", "0.40 | 1.79 | 1.625 | 0.969", "0.50 | 2.23 | 2.150 | 0.743", "0.60 | 2.68 | 2.607 | 0.526", "0.70 | 3.13 | 2.975 | 0.329", "0.80 | 3.57 | 3.250 | 0.165", "0.90 | 4.02 | 3.444 | 0.047", "1.00 | 4.47 | 3.589 | 0.000", "1.18 | 5.27 | 3.894 | 0.215", "1.29 | 5.76 | 4.253 | 0.642", "1.40 | 6.27 | 4.910 | 1.444", "1.51 | 6.76 | 5.922 | 2.653"]}, "host_crystal": {"primitive_cell_Å": ["3.1071 0.0000 0.0000", "-1.5536 2.6908 0.0000", "0.0000 0.0000 4.9789"], "supercell_matrix": [[-4, 0, 0], [1, -2, 2], [2, 5, 0]], "nearest_image_Å": 12.4, "means_over_directions_in_r²SCAN": {"optical_permittivity": 4.24, "static_permittivity": 8.23, "mean_longitudinal_optical_phonon_meV": 113}, "masses_of_one_band_and_valley_in_HSE06": {"electron": {"density_of_states": 0.3, "harmonic_mean": 0.3}, "hole": {"density_of_states": 1.6, "harmonic_mean": 0.64}}}, "notes_on_the_results": {"notes_with_values_in_HSE06_unless_they_name_another_method": ["H_i–H_i(+1) is never the lowest charge (a negative U), by at least 1.46 eV: +2 and 0 are equal at 2.30 eV from the valence band's edge.", "In the search for starts this pair at +2 lay above its separated parts at every Fermi level, so there it isn't bound, and would last only while they can't move.", "In HSE06, DD-r²SCAN, HISS and r²SCAN an atom moves by over 0.6 Å, so one straight vibration describes the change only roughly."]}, "run_times": ["HSE06 relaxation and search for lower electronic states in our DFT code, 3 runs (162 atoms): 18 to 29 s each on one H100.", "HSE06 in our DFT code: both charges' relaxations, the points of both curves, and the searches for lower electronic states (162 atoms): 138 s on one H100.", "HSE06 relaxation of the perfect supercell, and band edges in the primitive cell, in our DFT code (160 atoms): 16 s on one H200.", "HSE06 electron–phonon couplings with the band edges in our DFT code (162 atoms): 58 s on one H100.", "DD-r²SCAN in our DFT code: both charges' relaxations, the points of both curves, and the searches for lower electronic states (162 atoms): 168 s on one H100.", "DD-r²SCAN relaxation of the perfect supercell, and band edges in the primitive cell, in our DFT code (160 atoms): 17 s on one H200.", "HISS in our DFT code: both charges' relaxations, the points of both curves, and the searches for lower electronic states (162 atoms): 220 s on one H100.", "HISS relaxation of the perfect supercell, and band edges in the primitive cell, in our DFT code (160 atoms): 34 s on one H200.", "r²SCAN in our DFT code: both charges' relaxations, the points of both curves, and the searches for lower electronic states (162 atoms): 609 s on 32 vCPUs (Intel Xeon 6975P-C).", "r²SCAN relaxation of the perfect supercell, and band edges in the primitive cell, in our DFT code (160 atoms): 12 s on one H200."]}